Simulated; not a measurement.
{"formula": "FeCo5", "space_group": "P-1", "property": "magnetic ground state among collinear orders", "method": {"name": "r²SCAN", "program": "dft", "known_error": "On metals of V to Ni other than oxides and halides in our tests, it told rightly whether a magnet has a net moment or is an antiferromagnet in 82 of 96, made strong magnets' net moments 14% too large on average, and gave moments to 13 of 22 that have no magnetic order. Its competing phases and elements may have used any of our builds. Put on one zero, their energies agreed within 0.13 meV per atom in nine of ten, but about one magnetic run in fifty ended in another state."}, "notes": ["The moments are spins alone, and a site's is that within a sphere whose radius is about 0.4 of its atom's shortest bond.", "A label such as Co1 counts that element's sites, in the structure's order.", "Moments that are too large can reverse the polarisation's sign, as they do in iron.", "r²SCAN puts the magnetic metals Cr, Fe and Co too low in energy beside many of their compounds, so one that has been made can seem unstable, most of all where that element is among its competing phases.", "In our tests r²SCAN made most magnetic metals' net moments too large, a few by over half. A weak moment can be several times too large, and even a large one may not be real."], "caution": "Some of these results are doubtful; see the notes after them.", "structure": {"cell": {"a": 2.436, "b": 4.663, "c": 6.123, "alpha": 77.94, "beta": 82.46, "gamma": 79.98}, "sites": [["Fe", "1a", 0, 0, 0], ["Co", "1e", 0.5, 0.5, 0], ["Co", "2i", 0.1631, 0.167, 0.334], ["Co", "2i", 0.3293, 0.3334, 0.6682]], "relaxed_in": "r²SCAN", "starting_structure": "a calculated one from the Alexandria database"}, "values": {"magnetic_order": "ferromagnetic", "kind_of_order_is_decided_in_this_method": true, "net_moment_μB_per_formula_unit": 12.42, "magnetisation_T": 2.17, "site_moments_μB": {"Fe": 2.92, "Co1": 2.04, "Co2": 2.04, "Co3": 2.03}, "spin_polarisation_at_fermi_level_percent": -68, "list_of_orders": [{"order": "parallel spins", "energy_meV_per_magnetic_atom": 0}, {"order": "spins opposed in none of the Co3–Fe pairs at 2.42 Å, none of the Co1–Co3 pairs at 2.43 Å, 1/3 of the Co2–Co2 pairs at 2.43 Å and 1/3 of the Co2–Co3 pairs at 2.44 Å", "energy_meV_per_magnetic_atom": 112}, {"order": "spins opposed in none of the Co3–Fe pairs at 2.42 Å, all of the Co1–Co3 pairs at 2.43 Å, none of the Co2–Co2 pairs at 2.43 Å and none of the Co2–Co3 pairs at 2.44 Å", "energy_meV_per_magnetic_atom": 176}, {"order": "Co opposed to Fe (spins opposed in all of the Co3–Fe pairs at 2.42 Å, none of the Co1–Co3 pairs at 2.43 Å, none of the Co2–Co2 pairs at 2.43 Å and none of the Co2–Co3 pairs at 2.44 Å)", "energy_meV_per_magnetic_atom": 248}]}, "ground_state": {"method": "r²SCAN", "program": "dft", "energy_above_hull_meV_per_atom": 17}, "notes_on_the_results": {"notes": ["By their coarse meshes of k-points, the list's energies can be several meV off.", "The polarisation is averaged over about 0.1 eV, and is negative since it favours the minority spin.", "This is the lowest state found from 34 collinear starts. The list's distances and energies, per Fe or Co atom, are from rougher runs with fewer k-points, on the structure relaxed from parallel spins. With the two compared states relaxed and with the full k-points, the best other state lies 104 meV per Fe or Co atom higher. The list leaves out further states, from +212 up."]}}